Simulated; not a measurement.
{"formula": "RbK5Bi2", "space_group": "P3m1", "property": "electric field gradients and quadrupole couplings", "method": {"name": "r²SCAN+rVV10", "program": "dft", "known_error": "In our tests on 74 crystals, 83 quadrupole couplings of various elements lay typically 10% from the measured ones, and within 25% four times in five, though small ones can be far off."}, "notes": ["The gradients are for atoms at rest. Vzz is the tensor's principal value of largest size. A coupling is the size of eQVzz/h, for the isotope's tabulated quadrupole moment Q (Stone, IAEA, INDC(NDS)-0833, 2021, and for Bi arXiv:2503.19488). A site's number counts its element's sites in the structure's order. The gradients are calculated with harder PAW data than usual, which can change the gradients at elements other than Bi by about a tenth.", "Spin–orbit coupling is left out, which can move the gradients at and beside Bi. In our tests it moved some heavy elements' by next to nothing, and Bi's in Bi₂Se₃ by over half.", "The remaining notes are on the crystal's structure and ground state.", "Without spin–orbit coupling, the gap in r²SCAN+rVV10 of a compound of Pb, Bi or Po can be far wider than the real one, as it is in PbTe and Bi₂Te₃.", "With spin–orbit coupling a gap in r²SCAN+rVV10 is usually too narrow, so it needn't be nearer the real one than the gap without."], "structure": {"cell": {"a": 6.152, "c": 11.002}, "sites": [["Rb", "1a", 0, 0, 0], ["K", "1a", 0, 0, 0.3333], ["K", "1b", "1/3", "2/3", 0.4967], ["K", "1b", "1/3", "2/3", 0.8313], ["K", "1c", "2/3", "1/3", 0.1733], ["K", "1c", "2/3", "1/3", 0.6581], ["Bi", "1a", 0, 0, 0.6608], ["Bi", "1b", "1/3", "2/3", 0.1682]], "relaxed_in": "r²SCAN+rVV10", "starting_structure": "a calculated one from the Open Quantum Materials Database"}, "values": {"sites": {"Rb": {"Vzz_1e21_V_per_m2": -2.09, "asymmetry": 0.0, "isotope": "87Rb", "quadrupole_coupling_size_MHz": 6.74, "highest_NQR_line_MHz": 3.37}, "K1": {"Vzz_1e21_V_per_m2": -1.0, "asymmetry": 0.0, "isotope": "39K", "quadrupole_coupling_size_MHz": 1.46, "highest_NQR_line_MHz": 0.728}, "K2": {"Vzz_1e21_V_per_m2": -1.05, "asymmetry": 0.0, "isotope": "39K", "quadrupole_coupling_size_MHz": 1.53, "highest_NQR_line_MHz": 0.763}, "K3": {"Vzz_1e21_V_per_m2": -1.05, "asymmetry": 0.0, "isotope": "39K", "quadrupole_coupling_size_MHz": 1.53, "highest_NQR_line_MHz": 0.767}, "K4": {"Vzz_1e21_V_per_m2": 3.54, "asymmetry": 0.0, "isotope": "39K", "quadrupole_coupling_size_MHz": 5.16, "highest_NQR_line_MHz": 2.58}, "K5": {"Vzz_1e21_V_per_m2": 3.49, "asymmetry": 0.0, "isotope": "39K", "quadrupole_coupling_size_MHz": 5.1, "highest_NQR_line_MHz": 2.55}, "Bi1": {"Vzz_1e21_V_per_m2": 3.38, "asymmetry": 0.0, "Vzz_axis": "along c (along its bonds to K and Rb)", "isotope": "209Bi", "quadrupole_coupling_size_MHz": 34.5, "highest_NQR_line_MHz": 5.75}, "Bi2": {"Vzz_1e21_V_per_m2": 10.5, "asymmetry": 0.0, "Vzz_axis": "along c (towards a neighbouring K)", "isotope": "209Bi", "quadrupole_coupling_size_MHz": 107, "highest_NQR_line_MHz": 17.8}}}, "ground_state": {"method": "r²SCAN+rVV10", "program": "dft", "energy_above_hull_meV_per_atom": 11, "magnetic_order": "none"}, "notes_on_the_results": {"notes": ["By Löwdin's projections, Bi1's p orbital along the axis of Vzz holds 1.56 electrons, and the two across it 1.58 each on average; Bi2's p orbital along the axis of Vzz holds 1.55 electrons, and the two across it 1.59 each on average. These counts move charge from anions to cations, so they compare only between sites with like neighbours, and to about 0.03 electron. In our tests an imbalance of under 0.2 electron followed the gradient poorly.", "The remaining notes are on the crystal's structure and ground state.", "Spin–orbit coupling takes the ground state's density of states at the Fermi level from 0.00 to 0.24 per eV per atom."]}, "run_times": {"this_property": ["r²SCAN+rVV10 single point with electric field gradients (8 atoms, 144 k-points, 800 eV cutoff): 84 s on 4 vCPUs (Intel Xeon).", "r²SCAN+rVV10 single point (8 atoms, 144 k-points): 41 s on 4 vCPUs (Intel Xeon).", "Together these used 8.3 vCPU-minutes."]}}